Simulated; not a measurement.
{"formula": "Ba3Zn", "space_group": "P4/mmm", "property": "plasma frequency and Fermi velocity", "method": {"name": "r²SCAN", "program": "The DFT code and BoltzTraP2 26.3.1", "known_error": "In our tests on 28 metals, its plasma frequencies missed the measured ones by 13% in the median and were mostly too high, most of all in the magnets Fe and FeSn, at 1.7 and 2.6 times the measured."}, "notes": ["BoltzTraP2 interpolated the bands from 952 irreducible k-points. The sums over the Fermi surface are at 300 K, without spin–orbit coupling. The plasma frequency is Drude's, unscreened. All electrons are taken to have one mean free path λ, which isn't calculated. Correlations that make electrons heavier are left out.", "These are the figures of the magnetic order that is given, and can change much with that order."], "caution": "The crystal's structure or ground state is in some doubt; see the notes after the results.", "values": {"plasma_frequency_eV": 2.28, "rms_fermi_velocity_1e5_m_per_s": 3.44, "resistivity_times_mean_free_path_1e-16_ohm_m2": 35.6, "lowest_plasma_frequency_eV": 0.98, "highest_plasma_frequency_eV": 2.7, "resistivity_times_mean_free_path_along_best_axis_1e-16_ohm_m2": 26.2, "resistivity_times_mean_free_path_along_worst_axis_1e-16_ohm_m2": 126}, "structure": {"cell": {"a": 4.164, "c": 11.394}, "sites": [["Ba", "1a", 0, 0, 0], ["Ba", "2h", 0.5, 0.5, 0.3311], ["Zn", "1b", 0, 0, 0.5]], "relaxed_in": "r²SCAN", "starting_structure": "a calculated one from the Alexandria database"}, "ground_state": {"method": "r²SCAN", "program": "dft", "energy_above_hull_meV_per_atom": null, "magnetic_order": "antiferromagnetic"}, "notes_on_the_results": {"notes": ["The plasma frequency is 2.70 eV in the ab plane and 0.98 along c, with a root mean square of 2.28. On their own k-mesh, these sums have 0.83 states per eV and atom at the Fermi level.", "The resistivity times λ is 26.2 × 10⁻¹⁶ Ω m² in the ab plane and 126 along c, with a harmonic mean of 35.6.", "The remaining notes are on the crystal's structure and ground state.", "Each spin is spread over several atoms or lies between them. The spin density's absolute value adds up to 1.22 μB per formula unit, and the moments within atomic spheres, without their signs, to 0.08. The state that counts as parallel spins has a net moment of 0.06 μB per formula unit, though part of that state's own spin density is opposed, so that its absolute value adds up to 1.50. DFT often gives a metal weak moments that the real one lacks, so this one's may not be real.", "Against the structure on which the magnetic orders were first compared, the lowest one's relaxation strains the crystal by up to 2.1%."]}, "run_times": {"this_property": ["r²SCAN single point with band energies, 7 runs (8 atoms, 512 k-points, spin-polarised): from 87 s (bands at 63 k-points) to 5.7 min (bands at 320 k-points) on 4 vCPUs (Intel Xeon), summing to 29 min.", "r²SCAN single point with band energies, 2 runs (8 atoms, 512 k-points, spin-polarised): 46 s (bands at 366 k-points) and 3.0 min (bands at 952 k-points) on 16 vCPUs (Intel Xeon).", "BoltzTraP2, band interpolation and Boltzmann transport, 5 runs (8 atoms, 16 bands): from 2 s (156 irreducible k-points) to 31 s (952 irreducible k-points) on 4 vCPUs (AMD EPYC), summing to 53 s.", "Together these used 3.0 vCPU-hours."]}}